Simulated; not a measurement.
{"formula": "La2Ga2Sn", "space_group": "P4/mbm", "property": "electric field gradients and quadrupole couplings", "method": {"name": "r²SCAN", "program": "dft", "known_error": "In our tests on 74 crystals, 83 quadrupole couplings of various elements lay typically 10% from the measured ones, and within 25% four times in five, though small ones can be far off."}, "notes": ["The gradients are for atoms at rest. Vzz is the tensor's principal value of largest size. A coupling is the size of eQVzz/h, for the isotope's tabulated quadrupole moment Q (Stone, IAEA, INDC(NDS)-0833, 2021).", "Spin–orbit coupling is left out, which can move the gradients at and beside Sn. In our tests it moved some heavy elements' by next to nothing, and Bi's in Bi₂Se₃ by over half."], "caution": "Some of these results are doubtful; see the notes after them.", "structure": {"cell": {"a": 7.487, "c": 4.709}, "sites": [["La", "4g", 0.1742, 0.6742, 0], ["Ga", "4h", 0.379, 0.879, 0.5], ["Sn", "2b", 0, 0, 0.5]], "relaxed_in": "r²SCAN", "starting_structure": "a calculated one from the Alexandria database"}, "values": {"sites": {"La": {"Vzz_1e21_V_per_m2": -8.9, "asymmetry": 0.97, "isotope": "139La", "quadrupole_coupling_size_MHz": 44.3, "highest_NQR_line_MHz": 8.53}, "Ga": {"Vzz_1e21_V_per_m2": -8.97, "asymmetry": 0.68, "Vzz_axis": "along c", "isotope": "69Ga", "quadrupole_coupling_size_MHz": 37.1, "highest_NQR_line_MHz": 19.9}, "Sn": {"Vzz_1e21_V_per_m2": -15.3, "asymmetry": 0.0}}}, "ground_state": {"method": "r²SCAN", "program": "dft", "energy_above_hull_meV_per_atom": 99, "magnetic_order": "none"}, "notes_on_the_results": {"notes": ["By Löwdin's projections, Ga's p orbital along the axis of Vzz holds 0.90 electrons, and the two across it 0.69 each on average. These counts move charge from anions to cations, so they compare only between sites with like neighbours, and to about 0.03 electron. In our tests such counts followed large changes of a gradient, but not always those of about 10%.", "At La and Sn, a coarser mesh of k-points may change the gradient by up to a quarter, or by 0.04 × 10²¹ V/m² where it is small.", "Where the asymmetry is near 1, Vzz's sign and axis say little."]}, "run_times": {"this_property": ["r²SCAN single point with electric field gradients, 2 runs (10 atoms): 13 s (700 k-points) and 41 s (1,536 k-points) on 16 vCPUs (Intel Xeon).", "r²SCAN single point (10 atoms, 350 k-points): 43 s on 4 vCPUs (Intel Xeon).", "Together these used 17 vCPU-minutes."]}}